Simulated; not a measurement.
{"formula": "ZnGaON", "space_group": "Pmc2_1", "property": "surface energy and band edges", "of": {"face": "(0 1 1)", "terminations": ["half a plane of Zn, with O at 0.54 Å and Zn at 0.74 Å beneath it as cut", "half a plane of Zn, with N at 0.82 Å beneath it as cut"]}, "method": {"name": "r²SCAN on a slab", "program": "dft"}, "notes": ["The cut leaves half of one plane on each side, and a face that ends in a whole plane can have very different values.", "The cut breaks 8.2 Zn–N (1.98 Å), 4.1 Ga–O (1.93 Å) and 4.1 Zn–O (2.07 Å) bonds per nm², for the two new faces together.", "The slab's two sides differ, so its energy and stress are their means, and any pair of numbers is in the order of the terminations.", "The slab is bare and stoichiometric. A learned potential (PET-OMat) chose its cut.", "The remaining notes are on the crystal's structure and ground state.", "The gap of an oxide of Zn, Cd, In or tetravalent Sn in r²SCAN is often half the real one."], "caution": "Some of these results are doubtful; see the notes after them.", "values": {"mean_surface_energy_J_per_m2": null, "ionisation_energy_eV": null, "electron_affinity_eV": null}, "structure": {"cell": {"a": 3.203, "b": 5.593, "c": 5.199}, "sites": [["Zn", "2a", 0, 0.1532, 0], ["Ga", "2b", 0.5, 0.329, 0.4868], ["O", "2b", 0.5, 0.3481, 0.8582], ["N", "2a", 0, 0.1821, 0.3791]], "relaxed_in": "r²SCAN", "starting_structure": "a calculated one from the Open Quantum Materials Database", "slab": {"atoms": 80, "thickness_A": 19.0, "surface_cell": {"a": 6.41, "b": 7.64, "gamma": 90.0}}}, "ground_state": {"method": "r²SCAN", "program": "dft", "energy_above_hull_meV_per_atom": 42, "magnetic_order": "none"}, "notes_on_the_results": {"notes": ["As cut, the slab has an electric field inside, from a polar cut or from charge that passes between its sides, and it wasn't relaxed. Another termination of this face needn't have one. Such a field tilts a slab's levels, and makes its energy depend on its thickness. So its figures are unreliable, and none is given as a value.", "The remaining notes are on the crystal's structure and ground state.", "The crystal lies 42 meV per atom above another structure of this formula, one from our own calculations in space group P3m1."], "on_the_method": {"known_error": "None applies, since it gives no value."}}, "run_times": {"this_property": ["The learned potential PET-OMat, first guess at the structure, which DFT may not use (8 atoms): 15 s on 4 vCPUs (AMD EPYC).", "The learned potential PET-OMat, screening and relaxations of candidate slabs, 4 runs (at most 128 atoms): from 41 s (1 face) to 3.5 min (13 faces) on 16 vCPUs, summing to 6.0 min.", "r²SCAN relaxation in a fixed cell, 7 runs (cell with vacuum): from 12 s (24 atoms, 20 k-points, 4 steps) to 3.7 min (80 atoms, 30 k-points, 5 steps) on 16 vCPUs (Intel Xeon), summing to 7.0 min.", "r²SCAN single point, 10 runs: from 10 s (8 atoms, 147 k-points) to 64 s (32 atoms, 16 k-points, cell with vacuum) on 4 vCPUs (Intel Xeon), summing to 4.5 min.", "r²SCAN single point, 15 runs: from 23 s (48 atoms, 12 k-points, cell with vacuum) to 8.3 min (80 atoms, 72 k-points, cell with vacuum) on 16 vCPUs (Intel Xeon), summing to 34 min.", "r²SCAN single point with band energies, 2 runs (cell with vacuum): 38 s (32 atoms, 28 k-points, bands at 37 k-points) and 47 s (48 atoms, 16 k-points, bands at 22 k-points) on 16 vCPUs (Intel Xeon).", "r²SCAN single point with band energies (8 atoms, 108 k-points, bands at 1 k-point): 7 s on 4 vCPUs (Intel Xeon).", "HSE06 single point with band energies (8 atoms, 108 k-points, bands at 1 k-point): 12 s on 16 vCPUs (Intel Xeon).", "HSE06 single point, 3 runs (cell with vacuum): from 64 s (24 atoms, 12 k-points) to 4.2 min (48 atoms, 12 k-points) on 16 vCPUs (Intel Xeon), summing to 6.3 min.", "Together these used 15 vCPU-hours.", "These runs were for 6 cuts of its faces together."]}}